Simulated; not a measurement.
{"formula": "Ti4CoIr3", "space_group": "I4/mmm", "property": "altermagnetism and spin splitting", "method": {"name": "r²SCAN", "program": "dft", "known_error": "Its classing of a given order agreed with a second analysis for all 137 antiferromagnets in our tests, so it is as sure as the calculated order and structure."}, "notes": ["In the calculated order, spins are opposed in half of the Co–Co pairs at 4.37 Å and in all at 6.18 Å. The real crystal's pattern can be another.", "The values leave out spin–orbit coupling.", "The remaining notes are on the crystal's structure and ground state.", "r²SCAN puts the magnetic metals Cr, Fe and Co too low in energy beside many of their compounds, so one that has been made can seem unstable, most of all where that element is among its competing phases.", "r²SCAN can give a metal moments that are too large, or that the real one lacks, and can choose the wrong order."], "caution": "The crystal's structure or ground state is in some doubt; see the notes after the results.", "values": {"is_altermagnet": false, "largest_spin_moment_within_a_sphere_μB": 1.74}, "structure": {"cell": {"a": 4.373, "c": 12.243}, "sites": [["Ti", "8g", 0, 0.5, 0.1226], ["Co", "2a", 0, 0, 0], ["Ir", "2b", 0, 0, 0.5], ["Ir", "4e", 0, 0, 0.2394]], "relaxed_in": "r²SCAN", "starting_structure": "a calculated one from the Alexandria database"}, "ground_state": {"method": "r²SCAN", "program": "dft", "energy_above_hull_meV_per_atom": 27, "magnetic_order": "antiferromagnetic", "kind_of_order_is_decided_in_this_method": false}, "notes_on_the_results": {"notes": ["It isn't an altermagnet, since a translation takes one spin's atoms to the other's, which makes the two spins' bands the same at every k-point. None of the orders that were searched is one.", "The remaining notes are on the crystal's structure and ground state.", "The magnetic order is undecided, since the lowest states are too close to rank with confidence."]}}